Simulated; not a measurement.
{"formula": "CoSb3", "space_group": "Im-3", "property": "the gap, split-off energies, and Rashba and valley splittings of an insulator", "method": {"name": "a study of the band edges with spin–orbit coupling, starting from the crystal as relaxed in r²SCAN", "program": "dft", "settings": {"functional": "r2SCAN"}, "run_in": "r²SCAN with spin–orbit coupling", "as_run": ["The DFT code calculated the crystal again in r²SCAN with spin–orbit coupling, self-consistently and with no atom moved."], "in_general": "The DFT code finds the band edges self-consistently with spin–orbit coupling, on the ground state's structure. A Rashba or other linear coefficient is half the slope at which the spins' branches part, from where time reversal joins them. In r²SCAN, split-off energies lie typically 5% under the measurements in Carrier and Wei (arXiv:cond-mat/0403409). One giant Rashba splitting matches Sakano's photoemission (arXiv:1205.3005). The gaps are too narrow. The DFT code gives the levels and spins. Our own scripts take their differences and slopes, and take the crystal field out of a split-off energy by Hopfield's model."}, "notes": ["The DFT code calculated the crystal again in r²SCAN with spin–orbit coupling, self-consistently and with no atom moved.", "The crystal has an inversion, which with time reversal keeps every level twofold, so no band's spins are split."], "structure": {"cell": {"a": 9.056}, "sites": [["Co", "8c", 0.25, 0.25, 0.25], ["Sb", "24g", 0, 0.1586, 0.334]], "relaxed_in": "r²SCAN", "starting_structure": "a measured one from the Crystallography Open Database"}, "values": {"band_gap_with_spin–orbit_coupling_in_r²SCAN_in_eV": 0.4, "split-off_energy_of_the_valence_edge_in_r²SCAN_in_eV": null, "spin_splitting_at_the_valence_edge_in_r²SCAN_in_meV": 0, "linear_coefficient_of_the_valence_edge's_spin_splitting_in_r²SCAN_in_eV_Å": 0, "share_of_Rashba's_pattern_in_the_valence_edge's_spins_in_r²SCAN_in_%": 0, "share_of_the_valence_edge's_spins_on_one_axis_in_r²SCAN_in_%": null, "overall_share_of_the_valence_edge's_spins_on_one_axis_in_r²SCAN_in_%": null, "split-off_energy_of_the_conduction_edge_in_r²SCAN_in_eV": null, "spin_splitting_at_the_conduction_edge_in_r²SCAN_in_meV": 0, "linear_coefficient_of_the_conduction_edge's_spin_splitting_in_r²SCAN_in_eV_Å": 0, "share_of_Rashba's_pattern_in_the_conduction_edge's_spins_in_r²SCAN_in_%": 0, "share_of_the_conduction_edge's_spins_on_one_axis_in_r²SCAN_in_%": null, "overall_share_of_the_conduction_edge's_spins_on_one_axis_in_r²SCAN_in_%": null, "valley_splitting_of_the_valence_edge_in_r²SCAN_in_meV": 0}, "notes_on_the_results": {"notes": ["Band gap with the coupling: 0.40 eV, direct, at Γ, against 0.43 eV without it.", "Without the coupling, the conduction edge at Γ is a threefold level. With it, the second pair of levels there lies under 1 meV higher than the first, and the third 23 meV higher. The closest fit to one threefold level has a split-off energy of 23 meV, with the reverse of the coupling's sign in p orbitals. That doesn't count as a value, since without the coupling another level lies 443 meV higher, and the coupling here may be strong enough to mingle the two.", "Without the coupling, the valence edge isn't a threefold level that lies clear of the other bands, so it gets no split-off energy."]}, "run_times": {"this_calculation": ["r²SCAN+SOC single point with band energies (16 atoms, 4×4×4 k-mesh, with a search for the band edges over many further k-points): 8.1 min on 16 vCPUs (AMD EPYC)."]}}